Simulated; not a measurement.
{"formula": "RuRh5Pd2", "space_group": "I4/mmm", "property": "Bader charges", "method": {"name": "r²SCAN, with Bader's analysis of the density", "program": "our DFT code", "known_error": "In our tests on over 100 crystals, our DFT code's and VASP's mean charges of an element differed by 0.01 e in the median, and by about 0.3 e at most, in perchlorates, where our DFT code's match a calculation with all the electrons."}, "notes": ["A Bader charge is not an oxidation state: in a salt it's usually smaller, and in an alloy it also counts how the atoms share the space.", "Our own script averages the atoms' charges, and gives any maximum of the density on a bond between two like atoms of a non-metal or metalloid to those atoms.", "Electrons between the atoms, as in an electride, count as an atom's unless the density has a maximum there."], "values": {"mean_charges_e": {"Ru": 0.27, "Rh": -0.02, "Pd": -0.09}, "mean_basin_volumes_Å3": {"Ru": 13.2, "Rh": 13.9, "Pd": 14.6}}, "structure": {"cell": {"a": 3.818, "c": 15.358}, "sites": [["Ru", "2a", 0, 0, 0], ["Rh", "2b", 0, 0, 0.5], ["Rh", "8g", 0, 0.5, 0.1195], ["Pd", "4e", 0, 0, 0.2513]], "relaxed_in": "r²SCAN", "starting_structure": "a calculated one from the Alexandria database"}, "ground_state": {"method": "r²SCAN", "program": "our DFT code", "energy_above_hull_meV_per_atom": 45, "magnetic_order": "none"}, "run_times": {"this_property": ["Our DFT code, r²SCAN single point with Bader charges (8 atoms, 800 k-points): 28 s on 4 vCPUs (AMD EPYC)."]}}